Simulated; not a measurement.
{"material": "amorphous Co₈₁B₁₄W₅", "nominal_atomic_percent": {"B": 14.0, "Co": 81.0, "W": 5.0}, "how_its_cells_were_made": "The learned potential PET-OMat-S 1.0 cooled 4 melts of about 100 atoms (starting temperature 2500 to 2800 K) at 70 to 76 K/ps, with its pressure corrected to DFT's, to 45% of their starting temperature, and then to 300 K in a few ps. VASP, in r²SCAN at one k-point, with collinear spin from a ferromagnetic start, then relaxed each glass's atoms and volume at 0 K. So fast a quench leaves more disorder than a real glass has, and the composition may really crystallise or unmix.", "cell": "Number 2 of 4. One cell's values scatter about the glass's.", "atoms_in_the_cell": {"B": 14, "Co": 82, "W": 5}, "structure": {"method": "A learned potential's quench, relaxed in r²SCAN by VASP.", "cubic_cell_side_angstrom": 10.152, "positions_angstrom": {"B": [[3.33, 8.28, 5.88], [2.58, 0.05, 0.1], [8.45, 8.42, 1.36], [0.5, 0.99, 7.68], [1.13, 0.07, 6.18], [7.9, 10.06, 7.31], [4.02, 0.44, 3.87], [2.92, 2.91, 8.08], [6.06, 10.12, 6.74], [0.81, 7.97, 8.65], [5.34, 3.06, 6.11], [0.12, 4.9, 3.14], [5.27, 1.29, 2.97], [2.36, 7.02, 3.45]], "Co": [[7.41, 1.6, 1.85], [2.07, 4.26, 5.34], [3.77, 6.1, 9.42], [4.7, 8.34, 1.49], [8.89, 1.19, 8.59], [2.02, 8.77, 7.29], [2.44, 0.96, 7.74], [4.19, 7.18, 7.33], [9.33, 6.83, 8.38], [5.91, 5.95, 8.51], [7.81, 4.88, 9.38], [4.77, 3.93, 9.69], [9.73, 1.39, 2.98], [8.72, 5.55, 4.42], [9.2, 7.68, 3.48], [10.07, 7.98, 0.39], [8.66, 3.55, 2.85], [3.52, 2.47, 3.61], [9.16, 0.42, 0.77], [6.72, 9.61, 0.86], [7.54, 9.66, 5.37], [3.17, 0.08, 5.6], [8.07, 9.67, 2.95], [0.85, 9.9, 9.32], [7.81, 5.68, 6.9], [6.56, 0.13, 8.78], [4.56, 10.13, 9.93], [6.74, 5.32, 3.25], [1.34, 1.23, 1.33], [6.07, 3.02, 3.29], [7.55, 7.26, 9.99], [4.56, 4.35, 4.66], [9.99, 5.14, 6.58], [4.83, 6.63, 3.34], [2.92, 8.3, 9.39], [3.32, 6.42, 5.2], [1.08, 3.16, 7.21], [1.38, 1.78, 5.18], [6.87, 7.56, 2.26], [1.2, 2.98, 3.13], [3.23, 6.48, 1.5], [3.4, 2.52, 6.08], [5.68, 5.97, 5.9], [7.79, 1.54, 4.26], [0.86, 6.13, 4.67], [9.01, 2.93, 0.45], [2.18, 8.65, 1.46], [3.5, 8.62, 3.66], [7.11, 1.72, 6.82], [5.79, 9.52, 3.32], [9.75, 9.24, 7.13], [8.56, 9.08, 9.18], [5.38, 8.03, 9.41], [9.81, 9.86, 4.64], [0.72, 4.31, 1.2], [3.65, 0.49, 1.89], [9.84, 3.46, 4.96], [5.73, 6.02, 0.8], [2.48, 4.97, 3.15], [3.89, 4.63, 7.24], [1.88, 0.3, 3.52], [2.84, 3.31, 1.39], [1.35, 6.32, 10.06], [8.72, 3.39, 7.65], [10.14, 4.61, 9.04], [9.35, 1.45, 6.17], [0.82, 2.3, 9.41], [5.4, 1.24, 5.12], [0.21, 9.29, 2.33], [6.99, 2.43, 9.46], [4.62, 4.46, 2.17], [9.2, 7.42, 5.85], [1.44, 8.38, 4.92], [7.09, 7.38, 4.59], [4.37, 9.5, 7.63], [2.34, 4.28, 9.35], [6.33, 3.91, 7.68], [5.25, 2.09, 1.0], [0.83, 6.66, 2.25], [5.23, 8.67, 5.45], [6.83, 3.93, 1.2], [3.18, 1.9, 9.86]], "W": [[8.69, 5.79, 1.54], [1.78, 6.22, 7.49], [6.91, 7.99, 7.33], [4.9, 1.81, 7.99], [7.29, 3.75, 5.32]]}}, "density": {"method": "The volume that VASP's r²SCAN gave after the learned potential's quench.", "known_error": "Against 31 measured amorphous metals it was 3% high on average, and its root-mean-square error in a change was 9%.", "g_per_cm3": 9.37}}